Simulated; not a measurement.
{"formula": "NiGaCrO4", "space_group": "Imma", "property": "effective masses", "method": {"name": "r²SCAN+U without spin–orbit coupling or phonons, as the bare bands' conductivity masses, averaged over each edge's carriers at 300 K", "program": "The DFT code and BoltzTraP2 26.3.1", "known_error": "We have no test on magnets, whose masses depend strongly on the functional and the U."}, "notes": ["A carrier's mass is the harmonic mean over directions.", "The distance to the next band is the least at one k-point, among the states within 0.1 eV of the edge.", "The moments are held in their order, which a real crystal may have lost at 300 K. Another order, even of nearly the same energy, can halve or double a heavy mass.", "These masses can depend strongly on the U, and with the same U two codes differed by a quarter in one of our tests. Real carriers in such a crystal may hop as small polarons, which are left out.", "The remaining notes are on the crystal's structure and ground state.", "In our tests on oxides, the gap in r²SCAN with a U missed measured ones by 0.5 eV on average, and was about as often too wide as too narrow.", "r²SCAN+U can choose the wrong magnetic order, or give one to a crystal that really has none."], "caution": "The crystal's structure or ground state is in some doubt; see the notes after the results.", "values": {"electron_mass_mₑ": 1.2, "electron_masses_by_direction_mₑ": {"along b": 0.84, "along a": 1.1, "along c": 2.1}, "electron_density_of_states_mass_mₑ": 1.9, "effective_density_of_conduction_states_at_300_K_per_cm3": 6.6e+19, "distance_to_the_next_conduction_band_of_its_spin_eV": 0.0, "hole_mass_mₑ": 2.5, "hole_masses_by_direction_mₑ": {"along a": 1.1, "along b": 5.3, "along c": 14}, "hole_density_of_states_mass_mₑ": 3.3, "effective_density_of_valence_states_at_300_K_per_cm3": 1.5e+20, "distance_to_the_next_valence_band_of_its_spin_eV": 0.24}, "structure": {"cell": {"a": 5.81, "b": 5.868, "c": 8.302}, "sites": [["Ni", "4c", 0.25, 0.25, 0.25], ["Ga", "4e", 0, 0.25, 0.6323], ["Cr", "4a", 0, 0, 0], ["O", "8h", 0, 0.0069, 0.2386], ["O", "8i", 0.2362, 0.25, -0.0003]], "relaxed_in": "r²SCAN+U (U = 2.4 eV on Ni and 1 eV on Cr)", "starting_structure": "a calculated one from the Alexandria database"}, "ground_state": {"method": "r²SCAN+U", "program": "dft", "energy_above_hull_meV_per_atom": 5, "magnetic_order": "antiferromagnetic"}, "notes_on_the_results": {"notes": ["Two bands of one spin meet at the conduction bottom, to within 5 meV.", "The magnetic cell is twice as large as the crystal's primitive cell. That folds the bands, so the next band can be the same one, brought from another wavevector.", "The remaining notes are on the crystal's structure and ground state.", "The crystal lies 5 meV per atom above another structure of this formula, one from OQMD in space group P4_122."]}, "run_times": {"this_property": ["r²SCAN+U single point with band energies, 6 runs (28 atoms, 150 k-points, spin-polarised): from 22 s (bands at 1 k-point) to 2.9 min (bands at 320 k-points) on 16 vCPUs (AMD EPYC), summing to 11 min.", "BoltzTraP2, band interpolation and Boltzmann transport (28 atoms, 8 bands, 489 irreducible k-points): 7 s on 4 vCPUs (Intel Xeon).", "Together these used 3.0 vCPU-hours."]}}